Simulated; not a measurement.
{"formula": "Ca2Pd3O8", "space_group": "R-3m", "property": "electronic permittivity and Born charges", "method": {"name": "HSE06 perturbation theory, with the ions held, on the structure from r²SCAN", "program": "dft", "known_error": "In our tests of HSE06 on 19 crystals without moments, the electronic permittivity was typically 2% from the measured one, and at worst 35% too low."}, "notes": ["The indices and the reflectance, at normal incidence, hold well below the gap and above the vibrations, and the polarisability is by Clausius and Mossotti's relation. A single permittivity is a mean over directions, and the single index and the reflectance follow from the mean electronic permittivity. The principal indices are listed lowest first, and the birefringence is their spread.", "Tensors have x along a and y in the plane of a and b, and a Born tensor is that of the atom at its site's listed position, with a row for each direction of the field. An element's sites are numbered in the structure's order.", "The structure's stability wasn't tested in HSE06.", "The remaining notes are on the crystal's structure and ground state.", "In our tests on compounds of Rh, Ir, Pd, Pt or Au with oxygen or a halogen, the gap in r²SCAN was typically 30 to 50% narrower than HSE06's, which may itself be too wide."], "caution": "Some of these results are doubtful; see the notes after them.", "values": {"electronic_permittivity": 5.7, "refractive_index": 2.39, "principal_refractive_indices": [1.93, 2.586, 2.586], "birefringence": 0.656, "reflectance_below_the_gap": 0.168, "electronic_polarisability_Å3_per_formula_unit": 24.4, "electronic_permittivity_tensor": [[6.69, 0, 0], [0, 6.69, 0], [0, 0, 3.72]], "born_charges_e": [{"site": "Ca", "mean": 2.55, "tensor": [[2.05, 0, 0], [0, 2.05, 0], [0, 0, 3.54]]}, {"site": "Pd", "mean": 3.54, "tensor": [[3.06, 0, 0], [0, 6.36, 1.34], [0, 0.73, 1.19]]}, {"site": "O1", "mean": -2.01, "tensor": [[-2.77, 0, 0], [0, -2.77, 0], [0, 0, -0.48]]}, {"site": "O2", "mean": -1.95, "tensor": [[-1.64, -0.83, -0.4], [-0.83, -2.59, 0.23], [-0.47, 0.27, -1.62]]}]}, "structure": {"cell": {"a": 6.118, "c": 15.475}, "sites": [["Ca", "6c", 0, 0, 0.3531], ["Pd", "9d", 0.5, 0, 0.5], ["O", "6c", 0, 0, 0.103], ["O", "18h", 0.1499, 0.8501, 0.2375]], "relaxed_in": "r²SCAN", "starting_structure": "a guess, made by putting other elements into another crystal's structure, and relaxing or resizing it with learned potentials"}, "ground_state": {"method": "r²SCAN", "program": "dft", "energy_above_hull_meV_per_atom": 0, "magnetic_order": "none"}, "notes_on_the_results": {"notes": ["Where the gap without exact exchange is narrow or closed, as it is here, HSE06's electronic permittivity can be far off.", "The remaining notes are on the crystal's structure and ground state.", "Learned potentials relaxed some other structures of this formula and put them higher, and DFT didn't calculate them, so one may still be lower."]}, "run_times": {"this_property": ["HSE06 single point (13 atoms, 4×4×4 k-mesh): 16 s on 16 vCPUs (Intel Xeon).", "HSE06 DFPT permittivity and Born charges with their ground state (13 atoms, 4×4×4 k-mesh, further k-points of its own for the field's response): 2.8 min on 16 vCPUs (Intel Xeon).", "Together these used 49 vCPU-minutes."]}}